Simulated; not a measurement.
{"formula": "CuRhO2", "space_group": "R-3m", "property": "point defect", "of": {"defect": "F on O's site"}, "method": {"name": "HSE06 supercell at one k-point, with the atoms held where r²SCAN left them after a search in PBEsol, and corrected for its size", "program": "VASP 6.6.1, with our DFT code for the band gap and the permittivities, and pydefect 0.10.1 for the correction"}, "notes": ["Charges from +1 to −3 were calculated, in a supercell of 72 atoms whose images lie 9.6 Å apart. There, at one mean-value k-point, away from Γ, VASP relaxed 21 defect structures with PBEsol, and then, with r²SCAN, the best at each charge that the defect held. A relaxation stops, often at its first step in the second functional, once it is predicted to gain under 4 meV more in the first or 8 meV in the second, and that gain is counted. One that runs out of steps may have up to 50 meV left. The size correction (after Kumagai and Oba) uses a static permittivity of 9.2 to 12.3 by axis.", "The study in r²SCAN has these doubts. A charge more negative than −1 would be unusual for this defect, and isn't counted. Its last electrons may be trapped on the host's atoms beside it. Whether a charge more negative than −1 is stable isn't known, since that turns on an energy that this method can't give. The hybrid ran only on its structures, so a level beside a charge of −2 isn't settled here either.", "The remaining notes are on the crystal's structure and ground state.", "r²SCAN puts Cu's and Ag's filled d levels too high, so such a compound's gap is typically 0.8 to 1.5 eV too narrow, and can close."], "caution": "Some of these results are doubtful; see the notes after them.", "values": {"host_band_gap_eV": 2.25, "stable_charges": [1, 0, -1], "further_charges_may_be_stable": true, "transition_levels": [{"charges": "+1/0", "above_valence_band_eV": 1.48, "below_conduction_band_eV": 0.77}, {"charges": "0/-1", "above_valence_band_eV": 1.75, "below_conduction_band_eV": 0.5}]}, "structure": {"cell": {"a": 3.085, "c": 17.024}, "sites": [["Cu", "3a", 0, 0, 0], ["Rh", "3b", 0, 0, 0.5], ["O", "6c", 0, 0, 0.1072]], "relaxed_in": "r²SCAN", "starting_structure": "a measured one from the Crystallography Open Database"}, "ground_state": {"method": "r²SCAN", "program": "our DFT code", "energy_above_hull_meV_per_atom": 0, "magnetic_order": "none"}, "notes_on_the_results": {"notes": ["VASP then ran HSE06 on five of the defect's structures and on the perfect cell, with the atoms held. Those are the states that were stable in r²SCAN or might become so, and the hybrid hasn't tested any other charge. The valence-band top is the perfect cell's highest level, moved by r²SCAN's step from its k-point to the true top, and the gap of 2.3 eV is HSE06's by our DFT code.", "As the Fermi level rises through the gap, the defect's charge seems to go from +1 to 0, then −1, then −2. (+1/0) lies 1.48 eV above the valence-band top and 0.77 eV below the conduction-band bottom. (0/−1) lies 1.75 eV above the valence-band top and 0.50 eV below the conduction-band bottom. (−1/−2) isn't settled, and came out 1.89 eV above the valence-band top and 0.36 eV below the conduction-band bottom.", "Counting from the valence-band top, the study from r²SCAN's energies, in the same gap, has (+1/−1) at 1.36 eV; (−1/−2) at 2.04 eV. Not all of that study's levels are settled.", "At a charge of +1, it has 1 Cu at 1.85 Å and 3 Rh at 2.16 Å, where O had 1 Cu at 1.83 Å and 3 Rh at 2.05 Å. At a charge of 0, with one unpaired electron and 74% of the atoms' spin on one Rh, it has 1 Cu at 1.83 Å and 3 Rh at 2.12 to 2.31 Å, where O had 1 Cu at 1.83 Å and 3 Rh at 2.05 Å. At a charge of −1, it has 3 Cu at 1.97 to 2.10 Å, where O had 1 Cu at 1.83 Å and 3 Rh at 2.05 Å (of which 3 Rh are now 3.11 to 4.14 Å away), and lies 2.3 Å off the site. At a charge of −2, with one unpaired electron and 64% of the atoms' spin on one Rh, it has 3 Cu at 1.89 to 2.13 Å, where O had 1 Cu at 1.83 Å and 3 Rh at 2.05 Å (of which 3 Rh are now 3.22 to 4.25 Å away), and lies 2.4 Å off the site, and one Cu atom has moved 1.0 Å towards the defect's site.", "At a charge of 0, HSE06 leaves a force of 1.0 eV/Å, net of any in the perfect cell, on an atom, so that state might gain up to some tenths of an eV by relaxing.", "At a charge of −1 and −2 it has moved so far that it is really an interstitial beside a vacancy. Only the nearest neighbours are listed, so longer bonds may be left out."], "on_the_method": {"known_error": "Twenty donors' levels were 0.13 eV from measured ones on average, but the eight deeper than 0.1 eV were 0.3 off and the worst 1.2."}}, "run_times": {"this_property": ["Our DFT code, r²SCAN single point (4 atoms, 256 k-points): 4 s on 4 vCPUs (AMD EPYC).", "Our DFT code, HSE06 single point with band energies (4 atoms, 432 k-points, bands at 4 k-points): 44 s on 16 vCPUs (AMD EPYC).", "Our DFT code, r²SCAN single point with band energies (4 atoms, 400 k-points, bands at 4 k-points): 6 s on 4 vCPUs (AMD EPYC).", "Our DFT code, r²SCAN DFPT Γ-point phonons, permittivity and Born charges with their ground state (4 atoms, 500 k-points, further k-points of its own for the field's response): 29 s on 4 vCPUs (Intel Xeon Platinum 8488C).", "pydefect, finite-size charge corrections, 28 runs: 2 to 3 s each on 4 vCPUs (AMD EPYC), summing to 67 s.", "Its runs, timed or not, include those on the perfect crystal, and the semilocal search for the defect's structures."]}}